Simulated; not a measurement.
{"material": "ScRe₂ on 6H-SiC(0001)", "family": "contacts to silicon carbide", "design": {"semiconductor": "6H-SiC", "face": "(0001)", "contact": "ScRe2"}, "name": "ScRe₂ on 6H-SiC(0001)", "semiconductor": "6H-SiC", "semiconductor_face": "(0001)", "contact": "ScRe2", "contact_structure": "relaxed from COD 1522214", "contact_space_group": "P6_3/mmc", "spin": "none, so any magnetic order is left out", "terminating_element": null, "segregated_element": null, "method": "Periodic cells of alternating semiconductor and contact, each with two interfaces and its own orientation of the contact, which takes the strain. The learned potential PET-MAD chose each cell's endings and arrangement. Our DFT code then relaxed all but the semiconductor's middle in r²SCAN (PAW, 480 eV). A barrier joins r²SCAN's Fermi level to the bulk's HSE06 band edges through the electrostatic potential in that middle, with spin–orbit coupling in the valence edge. It is the named face's, and the interface energy is the mean of that face's and the opposite one's. The interface energy is against the bulk semiconductor and the strained contact, whose strain energy is the learned potential's, at the chemical potentials given, which are in the middle of any range that is left free, and against the pure element for any added atoms. That with no reservoir has each cell at the potentials that favour it least, of those that the two crystals allow. A relaxation has settled once its forces are under 0.12 eV/Å and the next step promises under 0.03 eV, or once they are under 0.35 eV/Å and two steps have gained under 0.03 eV.", "check_against_measurements": {"summary": "This method failed its comparison with measurements on such contacts. Against 8 published barriers of cleanly laid or reacted contacts on bare 6H-SiC, it was 0.39 eV off (root mean square), and 0.18 eV too high on average. Seven more, on oxygen-covered 3C-SiC, were 0.71 eV too low. Over all 15, the difference between two contacts was 0.51 eV off, which is worse than the 0.41 eV of predicting none, and had the right sign in only 12 of 23 pairs that differ by 0.2 eV or more. Most compounds, and interface energies, are unchecked. The calculated gaps are 0.11 to 0.14 eV under the measured ones in Hara's thesis (Kyoto University). So these values are this method's, and aren't known to be a real contact's.", "properties": {}}, "notes": ["with one cell, the barrier is that of the arrangement found, and another search could give a different one", "on this polar face the barrier is rough, as the potential's slope in the semiconductor's middle is followed in a straight line to the face", "every interface is clean and at 0 K; the search lets the outer 3 to 4 Å of each crystal mix, which for a reactive metal can take up most or all of the contact, as that may be only 11 Å thick", "the search is short and can miss the lowest arrangement, and the barriers have no image lowering or band bending", "the k-mesh is shifted to leave out the zone's centre, so states at a band's very edge aren't sampled; a negative barrier means that the Fermi level lies in the band, and its size is rough", "VASP supplied the band edges' small steps from the k-mesh to the true extrema, and the spin–orbit shift", "the search could add or remove outer atoms, so the element that meets the contact needn't be the one that usually ends this face"], "electron_barrier_eV": 0.63, "hole_barrier_eV": 2.28, "hse06_band_gap_eV": 2.91, "interface_energy_J_per_m2": 0.98, "interface_energy_with_no_reservoir_J_per_m2": 1.27, "values_are": "means over the cells", "cells_without_a_result": 0, "barrier_standard_error_eV": 0.27, "barrier_standard_error_is": "from the 0.27 eV by which such a contact's cells usually scatter", "chemical_potentials_against_the_elements_eV": {"Si": -0.36, "C": -0.36, "Sc": -0.59, "Re": -0.3}, "cells": [{"contact_face": "(0001)", "contact_strains_percent": [1.2, 1.2], "area_angstrom2": 24.6, "formula": "C27Re17Sc10Si27", "electron_barrier_eV": 0.63, "hole_barrier_eV": 2.28, "interface_energy_J_per_m2": 0.98, "rough_electron_barrier_at_the_opposite_face_eV": 0.69, "k_mesh": [6, 6, 1], "largest_force_eV_per_angstrom": 0.213, "relaxation_settled": true, "thickest_mixed_layer_angstrom": 0.0, "contact_atoms": 27, "contact_atoms_over_3.6_angstrom_from_the_semiconductors": 21, "structure_from_the_learned_potential": {"lattice_angstrom": [[0.0, 5.329, 0.0], [-4.615, -2.664, 0.0], [1.614, 2.718, 41.573]], "species": ["Re", "Re", "Re", "Sc", "Re", "Sc", "C", "C", "C", "Si", "Si", "Si", "C", "C", "C", "Si", "Si", "Si", "C", "C", "C", "Si", "Si", "Si", "C", "C", "C", "Si", "Si", "Si", "C", "C", "C", "Si", "Si", "Si", "C", "C", "C", "Si", "Si", "Si", "C", "C", "C", "Si", "Si", "Si", "C", "C", "C", "Si", "Si", "Si", "C", "C", "C", "Si", "Si", "Si", "Re", "Sc", "Sc", "Re", "Re", "Re", "Sc", "Re", "Sc", "Re", "Re", "Re", "Sc", "Re", "Sc", "Re", "Re", "Re", "Sc", "Re", "Sc"], "cartesian_positions_angstrom": [[-0.894, 3.911, -14.269], [-0.898, 1.326, -14.235], [-3.149, 2.636, -14.209], [-3.088, -0.011, -12.449], [-4.556, 2.648, -12.111], [-1.527, 2.652, -11.882], [-1.531, 0.883, -10.401], [-4.611, 0.898, -10.401], [-3.083, 3.544, -10.398], [-1.547, -0.863, -9.749], [-4.587, -0.893, -9.744], [-3.087, 1.752, -9.741], [-1.545, -0.893, -7.873], [-4.616, -0.882, -7.87], [-3.072, 1.772, -7.868], [-4.616, -2.665, -7.234], [-1.539, 2.664, -7.229], [-3.077, -0.001, -7.223], [-3.077, -0.001, -5.344], [-0.002, -0.0, -5.351], [-1.54, 2.664, -5.346], [-0.001, 1.776, -4.715], [-1.539, 4.44, -4.715], [-3.078, 1.776, -4.715], [0.0, 1.776, -2.831], [-1.538, 4.441, -2.831], [-3.077, 1.776, -2.831], [-1.538, 0.888, -2.204], [-3.077, -1.776, -2.204], [0.0, 3.553, -2.204], [-1.538, 0.888, -0.317], [-3.077, -1.776, -0.317], [0.0, 3.553, -0.317], [-3.077, 0.0, 0.314], [0.0, 0.0, 0.314], [-1.538, 2.664, 0.314], [-3.077, 0.0, 2.206], [0.0, 0.0, 2.206], [-1.538, 2.664, 2.206], [-1.538, 0.888, 2.831], [-3.077, -1.776, 2.831], [0.0, 3.553, 2.831], [-1.538, 0.889, 4.726], [-3.078, -1.774, 4.726], [0.001, 3.555, 4.726], [-0.002, 1.78, 5.345], [-1.54, 4.439, 5.344], [-3.074, 1.778, 5.344], [-3.072, 1.778, 7.245], [-4.618, -0.882, 7.248], [-1.542, 4.438, 7.246], [-3.077, 0.002, 7.85], [-4.616, 2.666, 7.844], [-1.54, 2.666, 7.888], [-4.616, 2.666, 9.736], [-3.08, 0.003, 9.745], [-1.54, 2.666, 9.822], [-4.575, -0.919, 10.381], [-3.126, 1.758, 10.381], [-1.533, -0.834, 10.382], [-3.076, 0.001, 12.206], [-1.541, 2.662, 12.326], [-4.614, 2.663, 12.929], [-2.307, 3.987, 14.607], [-0.008, 2.67, 14.61], [-2.291, 1.341, 14.615], [-4.611, 2.666, 16.192], [-3.076, -0.001, 16.768], [-1.535, 2.668, 17.244], [-3.876, -1.385, 18.867], [-1.471, 0.007, 18.871], [-3.869, 1.39, 18.871], [-1.536, 2.669, 20.492], [-3.072, 0.001, 20.968], [-4.614, 2.668, 21.484], [-2.278, 3.952, 23.097], [-0.064, 2.67, 23.098], [-2.281, 1.386, 23.103], [-4.617, 2.672, 24.724], [-3.065, 0.009, 25.223], [-1.556, 2.679, 25.797]]}, "structure_relaxed_in_r2scan": {"lattice_angstrom": [[0.0, 5.329, 0.0], [-4.615, -2.664, 0.0], [1.545, 2.727, 41.554]], "species": ["Re", "Re", "Re", "Sc", "Re", "Sc", "C", "C", "C", "Si", "Si", "Si", "C", "C", "C", "Si", "Si", "Si", "C", "C", "C", "Si", "Si", "Si", "C", "C", "C", "Si", "Si", "Si", "C", "C", "C", "Si", "Si", "Si", "C", "C", "C", "Si", "Si", "Si", "C", "C", "C", "Si", "Si", "Si", "C", "C", "C", "Si", "Si", "Si", "C", "C", "C", "Si", "Si", "Si", "Re", "Sc", "Sc", "Re", "Re", "Re", "Sc", "Re", "Sc", "Re", "Re", "Re", "Sc", "Re", "Sc", "Re", "Re", "Re", "Sc", "Re", "Sc"], "cartesian_positions_angstrom": [[-0.802, 3.914, -14.27], [-0.792, 1.321, -14.25], [-3.033, 2.621, -14.263], [-3.084, -0.009, -12.468], [-4.624, 2.692, -12.115], [-1.534, 2.669, -11.885], [-1.526, 0.882, -10.397], [-4.619, 0.908, -10.399], [-3.1, 3.54, -10.4], [-1.553, -0.864, -9.756], [-4.594, -0.89, -9.753], [-3.098, 1.756, -9.752], [-1.549, -0.891, -7.867], [-4.614, -0.886, -7.865], [-3.074, 1.776, -7.866], [-4.619, -2.667, -7.239], [-1.538, 2.664, -7.241], [-3.079, 0.002, -7.233], [-3.079, 0.001, -5.344], [-0.002, -0.001, -5.344], [-1.539, 2.665, -5.349], [-0.002, 1.777, -4.719], [-1.542, 4.44, -4.719], [-3.076, 1.777, -4.719], [0.0, 1.776, -2.831], [-1.538, 4.441, -2.831], [-3.077, 1.776, -2.831], [-1.538, 0.888, -2.204], [-3.077, -1.776, -2.204], [0.0, 3.553, -2.204], [-1.538, 0.888, -0.317], [-3.077, -1.776, -0.317], [0.0, 3.553, -0.317], [-3.077, 0.0, 0.314], [0.0, 0.0, 0.314], [-1.538, 2.664, 0.314], [-3.077, 0.0, 2.206], [0.0, 0.0, 2.206], [-1.538, 2.664, 2.206], [-1.538, 0.888, 2.831], [-3.077, -1.776, 2.831], [0.0, 3.553, 2.831], [-1.538, 0.887, 4.72], [-3.078, -1.778, 4.72], [0.0, 3.556, 4.72], [-0.002, 1.781, 5.341], [-1.541, 4.438, 5.344], [-3.072, 1.776, 5.345], [-3.07, 1.777, 7.237], [-4.618, -0.88, 7.233], [-1.543, 4.434, 7.236], [-3.076, 0.0, 7.852], [-4.616, 2.666, 7.839], [-1.538, 2.664, 7.904], [-4.614, 2.665, 9.707], [-3.076, 0.0, 9.747], [-1.539, 2.664, 9.824], [-4.564, -0.935, 10.399], [-3.144, 1.755, 10.4], [-1.522, -0.82, 10.401], [-3.079, 0.0, 12.282], [-1.538, 2.666, 12.299], [-4.616, 2.663, 13.012], [-2.296, 3.968, 14.6], [-0.034, 2.675, 14.6], [-2.287, 1.357, 14.6], [-4.614, 2.669, 16.181], [-3.078, 0.004, 16.709], [-1.543, 2.663, 17.245], [-3.877, -1.382, 18.836], [-1.493, -0.01, 18.836], [-3.881, 1.37, 18.836], [-1.543, 2.663, 20.424], [-3.078, 0.006, 20.95], [-4.617, 2.672, 21.47], [-2.283, 3.963, 23.065], [-0.052, 2.68, 23.07], [-2.277, 1.395, 23.069], [-4.616, 2.679, 24.654], [-3.072, 0.021, 25.202], [-1.541, 2.68, 25.739]]}}], "notes_on_the_results": {"notes": ["the search could add or remove atoms at the chemical potentials given, as if from a reservoir, and the interface energy includes what that gained; had the two crystals been their only source, with pure elements left over, the same cells would give 1.27 J/m², or less if those elements reacted in turn"]}, "run_times": ["structure search with the learned potential PET-MAD (81 atoms): 388 s on 16 vCPUs (AMD EPYC).", "r²SCAN relaxation in our DFT code (81 atoms): 180 s on 16 vCPUs (AMD EPYC).", "r²SCAN single point in our DFT code (81 atoms): 194 s on 16 vCPUs (AMD EPYC)."]}